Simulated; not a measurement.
{"formula": "Pb4Os6O19", "space_group": "I23", "property": "magnetic ground state among collinear orders", "method": {"name": "r²SCAN", "program": "dft", "known_error": "On oxides and halides that come out as metals without a U in our tests, it told rightly whether a magnet has a net moment or is an antiferromagnet in 25 of 44, and gave moments to 32 of 38 that have no magnetic order. Its competing phases and elements may have used any of our builds. Put on one zero, their energies agreed within 0.13 meV per atom in nine of ten, but about one magnetic run in fifty ended in another state."}, "notes": ["The moments are spins alone, and a site's is that within a sphere whose radius is about 0.4 of its atom's shortest bond. That holds only a third to three quarters of a 4d or 5d ion's spin.", "A label such as O2 counts that element's sites, in the structure's order.", "The values with spin–orbit coupling rest on a further run, with no atom moved and the spins started along c. All the others leave it out.", "Without a U, r²SCAN can turn an insulating oxide or halide with moments into a metal.", "The magnetic orders were compared without spin–orbit coupling, which is strong on Os, and can change which is lowest.", "r²SCAN can give a metal moments that are too large, or that the real one lacks, and can choose the wrong order."], "caution": "Some of these results are doubtful; see the notes after them.", "structure": {"cell": {"a": 9.211}, "sites": [["Pb", "8c", 0.1486, 0.1486, 0.1486], ["Os", "12e", 0.1403, 0.5, 0], ["O", "2a", 0, 0, 0], ["O", "12d", 0.3353, 0, 0], ["O", "24f", 0.0035, 0.2898, 0.6445]], "relaxed_in": "r²SCAN", "starting_structure": "a calculated one from the Alexandria database"}, "values": {"magnetic_order": "antiferromagnetic", "kind_of_order_is_decided_in_this_method": true, "net_moment_μB_per_formula_unit": 0.0, "site_moments_μB": {"Os": [0.54, -0.54], "O2": [0.06, -0.06]}, "with_spin_orbit": {"sizes_of_spin_moments_μB": {"Os": 0.46}}, "without_it_on_the_same_k_points": {"sizes_of_spin_moments_μB": {"Os": 0.54}}, "list_of_orders": [{"order": "the ground state's order (spins opposed in none of the Os–Os pairs at 2.55 Å, all at 3.56 Å and all at 6.81 Å)", "energy_meV_per_magnetic_atom": -17.4}, {"order": "spins opposed in 1/3 of the Os–Os pairs at 2.55 Å, 2/3 at 3.56 Å and 1/3 at 6.81 Å (0.2 to 0.5 μB on Os)", "energy_meV_per_magnetic_atom": -8.4}, {"order": "spins opposed in none of the Os–Os pairs at 2.55 Å, 2/3 at 3.56 Å and none at 6.81 Å (0.3 μB on Os)", "energy_meV_per_magnetic_atom": -7.5}, {"order": "spins opposed in 1/3 of the Os–Os pairs at 2.55 Å, 1/3 at 3.56 Å and 1/3 at 6.81 Å (0.3 μB on Os)", "energy_meV_per_magnetic_atom": -2.1}, {"order": "parallel spins (0.2 μB on Os)", "energy_meV_per_magnetic_atom": 0}, {"order": "spins opposed in all of the Os–Os pairs at 2.55 Å, half at 3.56 Å and all at 6.81 Å (0.3 μB on Os)", "energy_meV_per_magnetic_atom": 3.4}]}, "ground_state": {"method": "r²SCAN", "program": "dft", "energy_above_hull_meV_per_atom": 2}, "notes_on_the_results": {"notes": ["By their coarse meshes of k-points, the list's energies can be several meV off.", "Spins are parallel out to 2.58 Å, and opposed in all of the Os–Os pairs at 3.56 Å. The spins form (111) layers 1.2 to 1.5 Å apart, two up and two down.", "This is the lowest state found from ten collinear starts. The list's distances and energies, per Os, are from rougher runs with fewer k-points, on the structure relaxed from parallel spins. With the two compared states relaxed and with the full k-points, this state lies 26 meV per Os below parallel spins. The list leaves out further states, from −7.2 up.", "Spin–orbit coupling takes the ground state's density of states at the Fermi level from 0.12 to 0.23 per eV per atom."]}}